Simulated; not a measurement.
{"formula": "TiO2", "space_group": "P4_2/mnm", "property": "point defect", "of": {"defect": "interstitial P"}, "method": {"name": "HSE06 supercell at one k-point, with the atoms relaxed from where r²SCAN left them after a search in PBEsol, and corrected for its size, with r²SCAN's changes of energy in a larger supercell of 192 atoms", "program": "VASP 6.6.1, with our DFT code for the band gap and the permittivities, and pydefect 0.10.1 for the correction", "known_error": "This sort of defect wasn't checked systematically, but donors' levels deeper than 0.1 eV were 0.3 eV from measured ones on average, and anion vacancies' 0.5 eV; those tests had no larger supercell and no relaxation in the hybrid. This method failed a later check on impurities of many sorts, though it would have passed without the cases in Ge. It missed 11 of 52 measured levels, and we allowed at most a fifth. With each missed one put at a band edge, it was off by 17% of the gap on average, and a guess of mid-gap by 24%. That leaves out 54 more, which it hadn't settled or hadn't been run for. Of the 33 in hosts other than Ge it missed 2, and was off by 9%, against that guess's 24%."}, "notes": ["Charges from +5 to −3 were calculated, in a supercell of 78 atoms whose images lie 9.7 Å apart. There, at one mean-value k-point, away from Γ, VASP relaxed 30 defect structures with PBEsol, and then, with r²SCAN, the best at each charge that the defect held. A relaxation stops, often at its first step in the second functional, once it is predicted to gain under 4 meV more in the first or 8 meV in the second, and that gain is counted. One that runs out of steps may have up to 50 meV left. The size correction (after Kumagai and Oba) uses a static permittivity of over 200.", "Each charge's spin was chosen at a k-point that splits degenerate levels, and in PBEsol unless another came close there, so a higher one may be the true one. Only its likeliest places were calculated, so a lower one may have been missed. Only the nearest neighbours are listed, so longer bonds may be left out.", "In such a compound of Ti, HSE06's gap may be too wide as well as too narrow, and the levels' depths err with it.", "The remaining notes are on the crystal's structure and ground state.", "A real form can lie above another if it is made at high pressure or temperature. DFT can also misrank two forms, as r²SCAN puts rutile above anatase, and hcp Co above bcc.", "The gap in r²SCAN is typically 20 to 30% too narrow, by our tests."], "caution": "Some of these results are doubtful; see the notes after them.", "values": {"host_band_gap_eV": 3.4, "stable_charges": null, "transition_levels": [{"charges": "+5/+4", "above_valence_band_eV": 3.08, "below_conduction_band_eV": 0.32}, {"charges": "+4/+3", "above_valence_band_eV": null, "below_conduction_band_eV": null}, {"charges": "+3/+2", "above_valence_band_eV": null, "below_conduction_band_eV": null}, {"charges": "+2/+1", "above_valence_band_eV": null, "below_conduction_band_eV": null}, {"charges": "+1/0", "above_valence_band_eV": null, "below_conduction_band_eV": null}], "capture_of_a_carrier": {"charge_before": 4, "captures": "hole", "zero_phonon_line_eV": 3.08, "relaxation_energy_eV": 0.98, "mean_phonon_energy_meV": 86, "huang_rhys_factor": 11.4, "classical_barrier_to_nonradiative_capture_eV": 1.13, "emission_peak_if_radiative_eV": 2.1, "emission_width_at_300_K_eV": 0.71}}, "structure": {"cell": {"a": 4.597, "c": 2.954}, "sites": [["Ti", "2a", 0, 0, 0], ["O", "4f", 0.3046, 0.3046, 0]], "relaxed_in": "r²SCAN", "starting_structure": "a measured one from the Crystallography Open Database"}, "ground_state": {"method": "r²SCAN", "program": "our DFT code", "energy_above_hull_meV_per_atom": 14, "magnetic_order": "none"}, "notes_on_the_results": {"notes": ["VASP then relaxed the perfect cell and three of the defect's structures in HSE06, on the same lattice. The perfect cell's atoms moved by up to 0.01 Å, which gained 0.03 eV, and the defect's structures were given the same moves beforehand. The valence-band top is the perfect cell's highest level, moved by r²SCAN's step from its k-point to the true top. The gap of 3.40 eV is HSE06's by our DFT code on r²SCAN's structure, plus the 0.02 eV by which relaxing widened it at the cell's k-point.", "With r²SCAN, VASP also relaxed the states that are stable or nearly so in a larger supercell, of 192 atoms whose images lie 13.0 Å apart, and corrected them likewise. That changed their energies by +0.18 eV at +5 and +0.09 eV at +4. HSE06 wasn't run in that cell, and its energies at those charges are given the same changes.", "As the Fermi level rises through the gap, the defect's charge seems to go from +5 to +4, then +3, then +2, then +1, then 0. (+5/+4) lies 3.08 eV above the valence-band top and 0.32 eV below the conduction-band bottom. (+4/+3) isn't settled: at a charge of +3, a further electron may well be held like the one before it, but this method can't show by how much. (+3/+2) isn't settled: at a charge of +3, a further electron may well be held like the one before it, but this method can't show by how much. (+2/+1) isn't settled: at a charge of +2, a further electron may well be held like the one before it, but this method can't show by how much. (+1/0) isn't settled: at a charge of +1, a further electron may well be held like the one before it, but this method can't show by how much. It isn't known whether the defect can turn negative.", "Counting from the valence-band top, the study from r²SCAN's energies, in HSE06's gap of 3.38 eV on r²SCAN's structure, has (+5/+4) at 3.16 eV; (+4/+3) not settled; (+3/+2) not settled; (+2/+1) not settled; (+1/0) not settled. That study's energy at a charge of +4 isn't plain r²SCAN's, whose self-interaction tends to spread a carrier. The trapped electron's energy is taken from its orbital, as calculated in the same structure without that carrier. Not all of that study's levels are settled.", "At a charge of +4, with one unpaired electron and 84% of the atoms' spin on one Ti, it has 4 O at 1.53 to 1.58 Å, and one Ti atom has moved 1.8 Å away from it. At a charge of +5, it has 4 O at 1.53 to 1.58 Å, and one Ti atom has moved 1.8 Å away from it.", "The defect's own relaxation in HSE06 gained 0.07 eV at +5, 0.11 eV at +4 and 0.06 eV at +3.", "At a charge of +4 the defect can capture a hole from the valence-band top, which frees 3.08 eV. The atoms then move, by 1.3 amu^½ Å in mass-weighted distance, and give 0.98 eV to phonons, so the emission peaks at 2.10 eV. Of that relaxation, 0.36 eV is the correction for the cell's size, mostly for the ions' polarisation beyond it. The motion and its forces are only those within the cell. By the forces that set off that motion, the phonons' mean energy is 86 meV, and so the Huang–Rhys factor is 11. That makes the band 0.68 eV wide at half its height in the cold, and 0.71 eV at 300 K. The two states' parabolas cross 1.1 eV up, which is the classical barrier to capture without light. Any error in HSE06's gap passes into these energies. Stiff modes rule the phonons' mean energy, so the Huang–Rhys factor is a lower bound. In our one test, HSE06 put the emission of C in GaN 0.6 eV too low.", "At a charge of +5 the correction for the cell's size is 1.0 eV. It takes the charge as a point, and hasn't been tested here at so high a charge, so what rests on that state is less sure than usual.", "These further numbers aren't settled. By HSE06's own states, at +5, +4 and +3, (+4/+3) lies 2.22 eV inside the conduction band. A level so far inside a band says little of the defect, since one of its two states is then far from the lowest at its charge.", "This defect has no settled list of stable charges in HSE06, so the functionals aren't compared on those, or on whether it has donor or acceptor levels. The one level that can be compared is (+5/+4): r²SCAN and HSE06 put it 93% and 91% of the way up their gaps, and differ by 2% of the gap. Levels that aren't settled in r²SCAN or HSE06 are left out of this comparison, and the functionals may differ more on those. These results aren't independent: the hybrid starts from r²SCAN's structures and spins and tries no other charge, and r²SCAN takes HSE06's band edges. The defect wasn't calculated in DD-RSH-CAM.", "The remaining notes are on the crystal's structure and ground state.", "The crystal lies 14 meV per atom above another structure of this formula, a measured one (COD 7206075) in space group I4_1/amd."]}, "run_times": {"this_property": ["Our DFT code, r²SCAN single point (6 atoms, 144 k-points): 5 s on 4 vCPUs (AMD EPYC).", "Our DFT code, HSE06 single point with band energies (6 atoms, 200 k-points, bands at 3 k-points): 17 s on 16 vCPUs (AMD EPYC).", "Our DFT code, r²SCAN single point with band energies (6 atoms, 490 k-points, bands at 4 k-points): 9 s on 4 vCPUs (Intel Xeon).", "Our DFT code, r²SCAN DFPT Γ-point phonons, permittivity and Born charges with their ground state (6 atoms, 216 k-points, further k-points of its own for the field's response): 23 s on 4 vCPUs (AMD EPYC).", "Our DFT code, r²SCAN DFPT Γ-point phonons with their ground state (6 atoms, 882 k-points): 14 s on 16 vCPUs (AMD EPYC).", "pydefect, finite-size charge corrections, 47 runs: 2 to 5 s each on 4 vCPUs (AMD EPYC), summing to 1.9 min.", "Its runs, timed or not, include those on the perfect crystal, and the semilocal search for the defect's structures."]}}